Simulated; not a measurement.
{"formula": "LiSrRuF6", "space_group": "P312", "property": "Bader charges", "method": {"name": "r²SCAN, with Bader's analysis of the density", "program": "our DFT code", "known_error": "In our tests on over 100 crystals, our DFT code's and VASP's mean charges of an element differed by 0.01 e in the median, and by about 0.3 e at most, in perchlorates, where our DFT code's match a calculation with all the electrons."}, "notes": ["A Bader charge is not an oxidation state: in a salt it's usually smaller, and in an alloy it also counts how the atoms share the space.", "Our own script averages the atoms' charges, and gives any maximum of the density on a bond between two like atoms of a non-metal or metalloid to those atoms.", "The remaining notes are on the crystal's structure and ground state.", "r²SCAN can choose the wrong magnetic order, or give one to a crystal that really has none."], "caution": "The crystal's structure or ground state is in some doubt; see the notes after the results.", "values": {"mean_charges_e": {"Li": 0.92, "Sr": 1.75, "Ru": 1.8, "F": -0.75}, "mean_basin_volumes_Å3": {"Li": 3.0, "Sr": 17.6, "Ru": 12.3, "F": 15.5}}, "structure": {"cell": {"a": 5.264, "c": 5.258}, "sites": [["Li", "1a", 0, 0, 0], ["Sr", "1d", "1/3", "2/3", 0.5], ["Ru", "1e", "2/3", "1/3", 0], ["F", "6l", 0.3395, 0.0272, 0.7898]], "relaxed_in": "r²SCAN", "starting_structure": "a calculated one from the Alexandria database"}, "ground_state": {"method": "r²SCAN", "program": "our DFT code", "energy_above_hull_meV_per_atom": 43, "magnetic_order": "ferromagnetic", "kind_of_order_is_decided_in_this_method": false}, "notes_on_the_results": {"notes": ["The remaining notes are on the crystal's structure and ground state.", "The magnetic order is undecided, since the lowest states are too close to rank with confidence.", "Without a U, the gap in r²SCAN of a compound with moments on an open d shell can be several times too narrow.", "The ground state leaves out spin–orbit coupling, which is strong on Ru, and can change or remove the moments, and with them the order and any gap."]}, "run_times": {"this_property": ["Our DFT code, r²SCAN single point with Bader charges (9 atoms, 384 k-points, spin-polarised): 88 s on 4 vCPUs (Intel Xeon)."]}}